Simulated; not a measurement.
{"formula": "ScTi5Ga3", "space_group": "P6_3/mcm", "property": "magnetic ordering temperature, exchange couplings and magnons", "method": {"name": "r²SCAN linear response, with a classical Monte Carlo", "program": "The DFT code and UppASD 6.0.2"}, "notes": ["The spins are turned slightly, with all the electrons free to relax, and the energy is mapped on E = −Σ J e·e over pairs of unit vectors, so a positive J favours parallel spins.", "The response is on a k-mesh of 441 points, with 192 empty bands and a smearing of 0.1 eV.", "The model leaves out anisotropy, which can hold a collinear order against a small gain.", "The Curie–Weiss temperature is much rougher than an ordering temperature, and can have the wrong sign where couplings compete.", "A coupling's neighbours are the number of such pairs that an atom of its first site has, on average.", "An element's sites are numbered as they come in the structure.", "The remaining notes are on the crystal's structure and ground state.", "r²SCAN can give a metal moments that are too large, or that the real one lacks, and can choose the wrong order."], "caution": "Some of these results are doubtful; see the notes after them.", "structure": {"cell": {"a": 7.89, "c": 5.601}, "sites": [["Sc", "2b", 0, 0, 0], ["Ti", "4d", "1/3", "2/3", 0], ["Ti", "6g", 0.3447, 0, 0.25], ["Ga", "6g", 0.6703, 0, 0.25]], "relaxed_in": "r²SCAN", "starting_structure": "a calculated one from the Alexandria database"}, "values": {"neel_temperature_K": null, "mean_field_temperature_K": null, "curie_weiss_temperature_K": 10, "model_keeps_the_order": false, "magnon_bandwidth_meV": null, "mean_spins_with_what_they_induce_μB": {"Ti1": 0.88, "Ti2": 0.68}, "chief_couplings": [{"pair": "Ti1–Ti1", "distance_Å": 2.8, "neighbours": 2, "spins": "opposed", "J_meV": -20.6}, {"pair": "Ti1–Ti1", "distance_Å": 5.6, "neighbours": 2, "spins": "parallel", "J_meV": 9.5}, {"pair": "Ti1–Ti2", "distance_Å": 2.94, "neighbours": 3, "spins": "parallel", "J_meV": 3.6}, {"pair": "Ti1–Ti2", "distance_Å": 2.94, "neighbours": 3, "spins": "opposed", "J_meV": 0.0}, {"pair": "Ti1–Ti2", "distance_Å": 4.93, "neighbours": 3, "spins": "opposed", "J_meV": 1.4}, {"pair": "Ti1–Ti2", "distance_Å": 4.93, "neighbours": 3, "spins": "parallel", "J_meV": 0.9}, {"pair": "Ti1–Ti2", "distance_Å": 5.49, "neighbours": 3, "spins": "opposed", "J_meV": -1.8}, {"pair": "Ti1–Ti2", "distance_Å": 5.49, "neighbours": 3, "spins": "parallel", "J_meV": -0.9}, {"pair": "Ti2–Ti2", "distance_Å": 3.72, "neighbours": 2, "spins": "opposed", "J_meV": -2.8}, {"pair": "Ti2–Ti2", "distance_Å": 3.9, "neighbours": 4, "spins": "opposed", "J_meV": -1.2}, {"pair": "Ti2–Ti2", "distance_Å": 4.71, "neighbours": 2, "spins": "parallel", "J_meV": 3.4}]}, "ground_state": {"method": "r²SCAN", "program": "dft", "energy_above_hull_meV_per_atom": 46, "magnetic_order": "antiferromagnetic"}, "notes_on_the_results": {"notes": ["With all its spins parallel, the crystal lies 35 meV per spin above this order in r²SCAN, which is far more than in the model. So its spins don't follow the model, and none of these values can be relied on.", "In this calculation it is a metal.", "All of one atom's couplings add up to: Ti1 +85.8, Ti2 +23.7 meV. In such a sum each counts as positive where it favours this order. The model fades them out between 7 and 14 Å, and each sum is of the faded ones, though the chief couplings are given whole. Pairs that the crystal's symmetry relates have different couplings in this order, which no Heisenberg model on a rigid lattice would give. One cause may be that the order strains the cell, so that the pairs' lengths differ from those listed by up to 0.03 Å. The couplings are therefore averaged for all but the magnons, and then add up to: Ti1 +72.2, Ti2 +14.7 meV. In the model, parallel spins lie 15 meV per spin above this order, with the structure held.", "Cooled in UppASD, the model ends in a spiral or canted state, 0.52 meV per spin below this order. That gain is 2.7% of the cooled state's energy. In that state the Ti2–Ti2 pairs at 3.72 Å that are opposed in this order have a mean cosine of +1.00, and the Ti2–Ti2 pairs at 3.90 Å that are opposed in this order have a mean cosine of +1.00.", "In a classical Monte Carlo (UppASD) the cooled state orders at 125 K, against 279 K in mean field. Since that state isn't the collinear order that was calculated, neither of its temperatures is given as a value. Couplings from small turns may not hold so far from the calculated order, so they suggest only that turning some spins would lower it. Moments this small change their size as they turn, which the model leaves out, so the temperatures may be wrong by a factor of two or more.", "The remaining notes are on the crystal's structure and ground state.", "In its magnetic order, a distortion shifts atoms by up to 0.02 Å, which is averaged out in the structure that is given."]}, "run_times": {"this_property": ["r²SCAN single point (18 atoms, 80 k-points, spin-polarised, light settings): 75 s on 4 vCPUs (Intel Xeon).", "r²SCAN single point with exchange couplings (18 atoms, 441 k-points, spin-polarised): 3.7 h on 16 vCPUs (Intel Xeon).", "UppASD, classical Heisenberg Monte Carlo temperature scan with the model's ground state and spin waves (10 spins and 1,906 couplings per cell, supercells of some thousands of spins): 54 s on 16 vCPUs (AMD EPYC).", "Together these used 60 vCPU-hours."]}}